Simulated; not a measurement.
{"material": "Pm-3m LaSn₃(100) on I4/mmm TiGa₃(101)", "family": "joints between two conductors", "design": {"substrate": "TiGa3", "film": "LaSn3", "fit": 1}, "method": "One abrupt interface between two stoichiometric slabs in vacuum, at 0 K, with the film strained to the substrate. Indices are on the axes of each space group's standard setting. Each crystal was relaxed beforehand in r²SCAN+rVV10 in VASP. The learned potential PET-MAD ranked its faces and endings, and with D3 chose the arrangement, and but for magnetic metals and some other magnets set the film's thinning and inner displacements and each slab's far face, which DFT holds as they are. r²SCAN+rVV10 in our DFT code (PAW, 480 eV, dipole correction) relaxed up to 6 Å on each side of the interface, and the same atoms of each slab alone, for up to three pairs of endings. The values are those of the pair with the highest work of separation less the cost of its two cuts, which is the potential's less what the bare slabs gain in DFT.", "check_against_measurements": {"summary": "The works were compared with published values for 30 pairs. The 6 pairs of solid elements, whose values rest on estimated surface energies, were 0.27 J/m² off (root mean square), but the 24 of a metal on a carbide, nitride or boride, mostly measured as liquid drops and then raised by 28% (the median by which the solid metals' calculated surface energies exceed their liquids' measured surface tensions), were 1.3 J/m² too high on average, and their differences hardly beat predicting none (1.15 against 1.26 J/m²). The work functions of 41 faces, nearly all of elements, were 0.31 eV off, and 0.11 eV too low on average. Works between other compounds, and the distance, are unchecked. About a fifth of the library was added after this comparison: most of its magnets, ordered alloys and semimetals, every crystal of over 24 atoms, and those with Pr, Nd or a noble gas.", "properties": {"work of separation": {"bar": "missed, with an error in a change of 1.18 J/m², against a bar of 0.45 and 1.44 for predicting no change", "least_change_taken_as_resolved": "1.45 J/m²"}, "contact potential": {"bar": "missed, with an error in a change of 0.41 eV, against a bar of 0.30 and 0.82 for predicting no change", "least_change_taken_as_resolved": "0.45 eV"}}}, "warnings": ["Nothing tests how far the two crystals would react in time, or whether this interface could be grown. Other faces, endings or oxygen contents can give very different values."], "caution": "Some of these results are doubtful; see the notes after them.", "substrate": {"formula": "TiGa3", "space_group": "I4/mmm", "lattice_lengths_A": [3.751, 3.751, 8.709], "face": "(101)", "cells_in_the_ending": 1, "outer_planes_before_relaxing": "Ga, Ti at 0.9 Å, Ga at 1.7 Å, Ga at 2.6 Å", "on_the_relaxed_bare_face": "each element's outermost atom lies at a depth of 0.0 Å for Ga and 0.8 Å for Ti", "bare_work_function_eV": 4.49}, "film": {"formula": "LaSn3", "space_group": "Pm-3m", "lattice_lengths_A": [4.781, 4.781, 4.781], "face": "(100)", "cells_in_the_ending": 1, "outer_planes_before_relaxing": "Sn₂, LaSn at 2.4 Å", "on_the_relaxed_bare_face": "each element's outermost atom lies at a depth of 0.0 Å for Sn and 2.7 Å for La", "note": "The lattice lengths are the unstrained crystal's, and the bare levels the strained film's.", "bare_work_function_eV": 4.54}, "fit": "4 cells of LaSn₃(100) on 5 of TiGa₃(101), with [001] along [10-1], in 88.9 Å² and 128 atoms; the film is strained by −0.8% and −1.9% in the plane and +1.7% along its normal", "values": {"work_of_separation_J_per_m2": 2.08, "shortest_distance_across_A": 2.68, "contact_potential_eV": 0.06}, "standard_errors": {}, "definitions": {"work_of_separation_J_per_m2": "The energy to part the interface into two relaxed slabs, with the film still strained.", "shortest_distance_across_A": "The shortest distance between an atom of the substrate and one of the film.", "contact_potential_eV": "The film's work function less the substrate's, on the bare faces that join."}, "search": ["the learned potential PET-MAD, with D3's dispersion, relaxed 32 placings of 4 pairs of endings, and has a work of separation of 2.07 J/m² for this one", "TiGa₃ ends, before relaxing and in one cell of its face, in Ga, Ti at 0.9 Å, Ga at 1.7 Å, Ga at 2.6 Å", "LaSn₃ ends, before relaxing and in one cell of its face, in Sn₂, LaSn at 2.4 Å"], "other_endings": ["in the same DFT with LaSn₃ ending in LaSn, Sn₂ at 2.4 Å, which ranks 0.09 J/m² behind: contact potential −1.09 eV and work of separation 1.98 J/m², with a bare work function of 3.40 eV for LaSn₃ and Sn–Ga nearest across (its joined cell's furthest atom, of Sn, moved 0.83 Å)", "in the same DFT with TiGa₃ ending in Ga, Ga at 0.9 Å, Ti at 1.7 Å, Ga at 2.6 Å and LaSn₃ ending in LaSn, Sn₂ at 2.4 Å, which ranks 0.46 J/m² behind: contact potential −1.02 eV and work of separation 1.61 J/m², with a bare work function of 4.43 eV for TiGa₃, a bare work function of 3.40 eV for LaSn₃ and Sn–Ga nearest across (its joined cell's furthest atom, of Ga, moved 0.80 Å)"], "bonding": "shortest distance across 2.68 Å (Sn–Ga, the film's atom first); contacts within 1.17 times their covalent radii and 0.7 Å of both atoms' shortest: Sn–Ga 15.7 per nm² at 2.68–3.02 Å, Sn–Ti 13.5 per nm² at 2.75–3.40 Å", "structure": {"cell_A": [[0.0, 9.482, 0.0], [-9.377, 4.741, 0.0], [0.0, 0.0, 40.32]], "symbols": "Ga Ga Ti Ga Ga Ga Ti Ga Ga Ga Ti Ga Ga Ga Ti Ga Ga Ga Ti Ga Ga Ga Ti Ga Ga Ga Ti Ga Ga Ga Ti Ga Ga Ga Ti Ga Ga Ga Ti Ga Ga Ga Ti Ga Ga Ga Ti Ga Ga Ga Ti Ga Ga Ga Ti Ga Ga Ga Ti Ga Ga Ga Ti Ga Ga Ga Ti Ga Ga Ga Ti Ga Ga Ga Ti Ga Ga Ga Ti Ga La Sn Sn Sn La Sn Sn Sn La Sn Sn Sn La Sn Sn Sn La Sn Sn Sn La Sn Sn Sn La Sn Sn Sn La Sn Sn Sn La Sn Sn Sn La Sn Sn Sn La Sn Sn Sn La Sn Sn Sn", "substrate_atoms": 80, "positions_from_the_learned_potential_A": [[-5.63, 3.68, 6.95], [-3.75, 2.08, 7.59], [-5.63, 9.74, 8.48], [-5.63, 2.99, 9.46], [-3.75, 10.48, 10.24], [-3.75, 3.77, 11.11], [-5.63, 11.26, 11.96], [-5.63, 4.52, 12.82], [-3.75, 2.52, 13.68], [-5.63, 10.01, 14.53], [-5.63, 3.28, 15.4], [-3.76, 10.76, 16.25], [-3.76, 4.07, 17.11], [-5.61, 11.48, 18.0], [-7.53, 9.48, 18.73], [-3.7, 2.84, 19.55], [-3.75, 8.42, 6.95], [-1.88, 6.82, 7.59], [-3.75, 5.0, 8.48], [-3.75, 7.73, 9.46], [-1.87, 5.74, 10.24], [-1.88, 8.51, 11.11], [-3.75, 6.51, 11.96], [-3.75, 9.26, 12.82], [-1.88, 7.26, 13.68], [-3.75, 5.27, 14.53], [-3.74, 8.01, 15.4], [-1.87, 6.03, 16.25], [-1.87, 8.76, 17.19], [-3.76, 6.7, 18.01], [-5.65, 4.76, 18.86], [-1.88, 7.47, 19.61], [-1.87, 3.68, 6.95], [-0.0, 2.08, 7.59], [-1.88, 9.74, 8.48], [-1.88, 2.99, 9.46], [-9.37, 5.74, 10.24], [-0.0, 3.77, 11.11], [-1.88, 1.77, 11.96], [-1.88, 4.52, 12.82], [-0.0, 2.52, 13.68], [-1.89, 10.0, 14.54], [-1.89, 3.27, 15.39], [-0.01, 1.24, 16.22], [-9.37, 8.75, 17.04], [-1.87, 1.98, 17.94], [-3.78, 9.5, 18.93], [-0.0, 2.66, 19.57], [-9.38, 13.16, 6.95], [-7.5, 11.56, 7.59], [-0.0, 5.0, 8.48], [-0.0, 7.73, 9.46], [-7.5, 10.48, 10.24], [-7.5, 13.25, 11.11], [-0.0, 6.51, 11.96], [-0.0, 9.26, 12.82], [-7.5, 12.0, 13.68], [-9.38, 10.01, 14.53], [-0.01, 8.02, 15.4], [-7.49, 10.78, 16.24], [-7.53, 4.03, 17.15], [-9.37, 11.45, 18.0], [-1.79, 4.73, 18.77], [-7.49, 12.26, 19.61], [-7.5, 8.42, 6.95], [-5.63, 6.82, 7.59], [-7.5, 5.0, 8.48], [-7.5, 7.73, 9.46], [-5.62, 5.74, 10.24], [-5.63, 8.51, 11.11], [-7.5, 6.51, 11.96], [-7.5, 9.26, 12.82], [-5.63, 7.26, 13.68], [-7.49, 5.25, 14.54], [-7.49, 8.01, 15.38], [-5.62, 6.02, 16.24], [-5.59, 8.8, 17.09], [-7.53, 6.72, 17.92], [-9.37, 4.76, 18.99], [-5.69, 7.5, 19.52], [-0.1, 1.3, 33.36], [-2.45, 3.67, 33.37], [-0.08, 3.67, 31.06], [-2.43, 1.31, 31.06], [-0.09, 1.3, 28.7], [-2.43, 3.67, 28.7], [-0.09, 3.67, 26.27], [-2.43, 1.3, 26.27], [-0.05, 1.46, 23.73], [-2.46, 3.67, 23.99], [-9.15, 9.59, 21.11], [-2.04, 1.12, 21.03], [-0.1, 6.04, 33.36], [-2.45, 8.41, 33.37], [-0.08, 8.41, 31.06], [-2.43, 6.05, 31.06], [-0.09, 6.04, 28.7], [-2.43, 8.41, 28.7], [-0.09, 8.41, 26.27], [-2.43, 6.04, 26.27], [-0.13, 6.02, 24.05], [-2.32, 8.48, 24.02], [-0.0, 8.15, 21.61], [-2.79, 5.27, 21.32], [-4.79, 6.04, 33.36], [-7.13, 8.41, 33.37], [-4.77, 8.41, 31.06], [-7.12, 6.05, 31.06], [-4.77, 6.04, 28.7], [-7.12, 8.41, 28.7], [-4.77, 8.41, 26.27], [-7.12, 6.04, 26.27], [-4.8, 6.06, 23.9], [-7.09, 8.51, 23.66], [-3.91, 8.13, 21.53], [-7.36, 5.9, 21.05], [-4.79, 10.78, 33.36], [-7.13, 3.67, 33.37], [-4.77, 3.67, 31.06], [-7.12, 10.79, 31.06], [-4.77, 10.78, 28.7], [-7.12, 3.67, 28.7], [-4.77, 3.67, 26.27], [-7.12, 10.78, 26.27], [-4.75, 10.79, 23.9], [-7.21, 3.68, 23.97], [-5.39, 3.6, 21.56], [-6.1, 10.13, 21.0]], "relaxed_positions_A": [[-5.63, 3.68, 6.95], [-3.75, 2.08, 7.59], [-5.63, 9.74, 8.48], [-5.63, 2.99, 9.46], [-3.75, 10.48, 10.24], [-3.75, 3.77, 11.11], [-5.63, 11.26, 11.96], [-5.63, 4.52, 12.82], [-3.75, 2.52, 13.68], [-5.63, 10.01, 14.53], [-5.63, 3.27, 15.41], [-3.74, 10.76, 16.24], [-3.76, 4.06, 17.11], [-5.59, 11.45, 18.01], [-7.56, 9.47, 18.77], [-3.66, 2.81, 19.55], [-3.75, 8.42, 6.95], [-1.88, 6.82, 7.59], [-3.75, 5.0, 8.48], [-3.75, 7.73, 9.46], [-1.87, 5.74, 10.24], [-1.88, 8.51, 11.11], [-3.75, 6.51, 11.96], [-3.75, 9.26, 12.82], [-1.88, 7.26, 13.68], [-3.75, 5.27, 14.53], [-3.74, 8.02, 15.41], [-1.87, 6.04, 16.25], [-1.86, 8.79, 17.17], [-3.77, 6.73, 18.01], [-5.6, 4.77, 18.92], [-1.87, 7.51, 19.61], [-1.87, 3.68, 6.95], [-0.0, 2.08, 7.59], [-1.88, 9.74, 8.48], [-1.88, 2.99, 9.46], [-9.37, 5.74, 10.24], [-0.0, 3.77, 11.11], [-1.88, 1.77, 11.96], [-1.88, 4.52, 12.82], [0.0, 2.52, 13.68], [-1.88, 10.0, 14.54], [-1.88, 3.27, 15.39], [0.01, 1.24, 16.22], [-9.37, 8.74, 17.05], [-1.85, 2.0, 17.94], [-3.76, 9.5, 18.93], [0.01, 2.65, 19.58], [-9.38, 13.16, 6.95], [-7.5, 11.56, 7.59], [-0.0, 5.0, 8.48], [-0.0, 7.73, 9.46], [-7.5, 10.48, 10.24], [-7.5, 13.25, 11.11], [0.0, 6.51, 11.96], [0.0, 9.26, 12.82], [-7.5, 12.0, 13.68], [-9.38, 10.01, 14.53], [0.0, 8.02, 15.42], [-7.49, 10.79, 16.25], [-7.5, 4.04, 17.18], [-9.37, 11.43, 17.99], [-1.82, 4.74, 18.76], [-7.48, 12.24, 19.61], [-7.5, 8.42, 6.95], [-5.63, 6.82, 7.59], [-7.5, 5.0, 8.48], [-7.5, 7.73, 9.46], [-5.62, 5.74, 10.24], [-5.63, 8.51, 11.11], [-7.5, 6.51, 11.96], [-7.5, 9.26, 12.82], [-5.63, 7.26, 13.68], [-7.49, 5.25, 14.54], [-7.49, 8.01, 15.39], [-5.61, 6.01, 16.25], [-5.6, 8.79, 17.11], [-7.51, 6.74, 17.94], [-9.37, 4.74, 18.99], [-5.69, 7.54, 19.56], [-0.02, 1.27, 33.47], [-2.36, 3.64, 33.48], [-0.0, 3.64, 31.17], [-2.35, 1.28, 31.17], [-0.0, 1.27, 28.81], [-2.35, 3.64, 28.81], [-0.0, 3.64, 26.38], [-2.35, 1.27, 26.38], [0.01, 1.36, 23.8], [-2.35, 3.68, 24.0], [-9.45, 9.56, 21.14], [-2.02, 1.13, 21.07], [-0.02, 6.01, 33.47], [-2.36, 8.38, 33.48], [-0.0, 8.38, 31.17], [-2.35, 6.02, 31.17], [-0.0, 6.01, 28.81], [-2.35, 8.38, 28.81], [-0.0, 8.38, 26.38], [-2.35, 6.01, 26.38], [0.01, 6.02, 24.09], [-2.29, 8.39, 24.12], [0.01, 8.16, 21.62], [-3.09, 5.32, 21.14], [-4.7, 6.01, 33.47], [-7.05, 8.38, 33.48], [-4.69, 8.38, 31.17], [-7.04, 6.02, 31.17], [-4.69, 6.01, 28.81], [-7.03, 8.38, 28.81], [-4.69, 8.38, 26.38], [-7.03, 6.01, 26.38], [-4.74, 6.01, 23.88], [-7.02, 8.42, 24.05], [-3.93, 8.24, 21.56], [-7.36, 5.86, 21.07], [-4.7, 10.75, 33.47], [-7.05, 3.64, 33.48], [-4.69, 3.64, 31.17], [-7.04, 10.76, 31.17], [-4.69, 10.75, 28.81], [-7.03, 3.64, 28.81], [-4.69, 3.64, 26.38], [-7.03, 10.75, 26.38], [-4.66, 10.74, 23.91], [-7.09, 3.66, 24.13], [-5.46, 3.45, 21.55], [-6.42, 10.03, 21.23]], "largest_force_eV_per_A": 0.054}, "notes_on_the_results": {"warnings": ["The joined cell has rearranged, moving an atom of Sn in LaSn₃ by 1.2 Å, and another search could end elsewhere."]}, "run_times": ["structure search with the learned potential PET-MAD and D3 (128 atoms): 168 s on 16 vCPUs (Intel Xeon).", "r²SCAN+rVV10 relaxation of a slab in our DFT code, 7 runs (48 to 128 atoms): 65 to 359 s each on 16 vCPUs (AMD EPYC, Intel Xeon).", "r²SCAN+rVV10 single point of a slab in our DFT code, 3 runs (128 atoms): 143 to 186 s each on 60 vCPUs (AMD EPYC, Intel Xeon).", "r²SCAN+rVV10 single point of a slab in our DFT code, 4 runs (48 to 80 atoms): 69 to 131 s each on 16 vCPUs (AMD EPYC, Intel Xeon)."]}